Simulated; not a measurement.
{"film": "TiSi2", "face": "C49-TiSi₂(021)", "precursor": "Ti(N(CH3)2)2Cl2", "co_reactants": ["SiH4", "H2"], "about": "A calculated cycle of thermal atomic layer deposition (ALD), in growth on one face of the film itself, so it says nothing of nucleation on another material. Its values are calculated, and use a measurement only where they say so. The precursor and the process may never have been tried, and volatility wasn't calculated. * marks an adsorbed species, (g) a gas and (s) a solid. Formulas show which atoms are joined, and no multiple bonds.", "caveat": "In rev-vdW-DF2's tests of this slab with Cl, CO and an adatom, a finer k-mesh than the energies' moved an energy of adsorption by up to 0.010 eV (0.7%), a wider cell (where the site was the same) by 0.01 eV (0.8%), and more held layers by 0.04 eV (3.3%), where the percentages are of those energies' mean size. By rev-vdW-DF2's static energies this ending would take up more Si even at the film's Si-poor limit, so a lone fragment here binds to a face that would probably be partly covered. The solid TiSi2 of a cycle's reactions is the usual form, against which this one's static energy is -0.015 eV an atom in rev-vdW-DF2. The film is taken to be this form of the crystal, though it may grow in another, or be amorphous.", "series": ["Thermal ALD on C49-TiSi₂(021) with SiH4 and then H2, in which the metal's precursor changes", "Thermal ALD on C49-TiSi₂(021) from Ti(N(CH3)2)2Cl2, in which the co-reactant changes", "Thermal ALD from Ti(N(CH3)2)2Cl2 and SiH4 and then H2, in which the film or its face changes"], "conditions": "Ti(N(CH3)2)2Cl2 at 10 Pa for 2 s, then SiH4 at 100 Pa for 10 s, then H2 at 100 Pa for 10 s, each followed by 5 s in vacuum.", "method": {"slab": "The slab was cut from the crystal at rev-vdW-DF2's lattice (a = 3.537, b = 13.585, c = 3.572 Å), and is 8.6 Å thick, with its lowest 56% of atoms held and Si outermost. In rev-vdW-DF2 it had the lowest surface energy, by only 0.1%, of 34 endings of 9 low-index faces that aren't polar, each in its smallest cell, at chemical potentials midway between those of the film's equilibria with its two neighbouring solids.", "dft": "Plane-wave PAW DFT in our DFT code. Each adsorbed fragment and each step was calculated alone on a slab about 11 to 14 Å wide. Learned potentials proposed poses and paths, and rev-vdW-DF2 gave the structures and the adsorbates' harmonic vibrations. r²SCAN+rVV10, optB88-vdW and RPBE are single points on those. optB88-vdW is close kin to rev-vdW-DF2, so their agreement shows little. RPBE has no dispersion, and can leave a molecule unbound on those structures, which acts as a false barrier to its landing, so its kinetics means little for bulky precursors.", "network": "The steps were listed by rule: the loss of each ligand, the scissions of small fragments, chosen transfers of H and of ligands, and the ways to volatile products. A step outside that list may be faster. A metal complex or silane that any of our cycles doses is taken only in the pose in which it lands, even where a step makes it on the face. Some have a form that is lower by 0.2 to about 2 eV, so such a step can be far too slow. A larger ligand breaks down only by the one or two routes that a rough search with the learned potential PET-MAD found easiest, and takes H in one order. That choice matters: for one Ru precursor, adding other cycles' carbon fragments cut the growth 7 to 600 times, and the precursor's own deposition thousands of times.", "rates": "Harmonic transition-state theory, on the adsorbates' own modes less a saddle's lowest, with those under 50 cm⁻¹ raised to that, and ideal gases with their full entropy. There's no tunnelling, and equivalent paths count once. Diffusion and a molecule's landing in its adsorbed state are assumed to have no barrier. An atom joins or leaves a solid, with no barrier, as a bare adatom. On a flat face a lone one usually lies well above the solid, so the last ligand may leave more easily at a real step or island. A metal atom can also do so with one of the face's O, as at a kink, and in a further run with one halogen. Either can give etching, which may or may not be real. Where DFT's layers of a compound film's own elements, or of Al or Zn, gather into islands, atoms also pass straight between those and the solids, which can speed etching as well as growth, though a step's values are a lone adatom's. Other atoms first have to leave theirs.", "simulation": "Our own mean-field rate equations, with 15 sites a nm² and nothing fitted to measurements, ran from the clean face for up to 100 cycles. Residues can go on building up for thousands, so even a growth that isn't marked as still changing may later fall, or stop. By-products never return, one with a metal, Si or B but no C or H leaves no faster than its vapour pressure in that functional allows (where it isn't also a reactant, and the calculated solids and 100 Pa of O2 can make it up; RPBE's is often many powers of ten above the others', and can give false etching), and the face keeps its structure. In a cycle, residues stay on top and block the face, and a solid that their chemical potentials favour is only noted. The precursor was also run by itself, on the steps that all its cycles on this face share, and once more with its metal's carbides, nitrides, oxides and phosphides free to grow and one atomic layer of the film within reach. Any carbon of its own can also become graphite, with no barrier, in a third such run, and in no other. In those three its own O, and its N except on a nitride, are crowded as its other fragments are. No other solid has a surface of its own, so the model can miss the growth of an oxide that ends a real window. The cycles ended sooner only where they repeated exactly, or were very slow to integrate. Any others are marked as still changing if their deposit varied by over 5% plus 0.005 atoms a nm² in the last 30, unless they swing. A swing's mean can depend on the time steps. The metal and each calculated compound of the film's two elements can grow, with no barrier to nucleation or to mixing, though a bare metal atom reaches a compound only through its pure solid, and one atomic layer of the earlier film can react in each cycle, or in the whole of a reactant's run by itself. Many windows rest on that depth. Si or B that nothing takes up stays adsorbed, so its dose limits itself by assumption. Bare foreign adatoms that are under 1e-20 a site name no solid, unless the face also holds islands of them, or bare carbon chains.", "crowding": "A fragment's binding weakens as in DFT's layers of it, or of one with the same two or more atoms other than H, and steeply beyond the densest, which a small cell can make too sharp for a large ligand. Any other, and NH3, is raised by the layer's spreading pressure times its van der Waals footprint, and if it's volatile by at most its binding. Any attraction in DFT's layers is left out, unless single atoms gather into islands. A gas with a calculated vapour pressure counts as volatile above 1e-4 Pa, a sharp switch that can itself start or stop the growth. Only this cycle's own layers lend their curves, so another cycle on this face may crowd the same fragment differently. A molecule that may lie on top of the layer takes almost no room, so one that evaporates slowly can pile up past a layer. A metal complex's saddle is raised as its reactants are, and any other by the mean of its two sides. There are no hydrogen bonds between unlike species, so NH3 and H2O are hindered too much. In 5678 of our rev-vdW-DF2 calculations of a fragment or a saddle in a layer of another, made after this rule was chosen, the mean rise was 0.52 eV, and 0.80 eV by this rule, whose mean error was 0.50 eV (77% of the rises' mean size). 40% of those layers were of O, CO, Cl or F, and 75% on pure metals. A full layer can jam, since a step's products need their whole size in it, which can give a false lack of growth. Growth can be very sensitive to those sizes: making one residue 7% smaller cut one cycle's a hundredfold, and giving fragments that differ only in H their own sizes, in place of one, moved some onsets by over 200 K, in several functionals alike. The model also assumes that H crowds only H, that bare metal atoms crowd only each other, that a co-reactant's own O, N, halogen, Si, B, Al or Zn species crowd only each other (but for O beside a halide or oxide precursor), and that all the rest crowd each other. In DFT's layers those groups do crowd each other. The assumption stands in for a real layer's defects and for reactions on top of it, so the groups' amounts can add up to more than a real face holds. One further run has a single group. Where a layer was calculated in two cells, and its lone fragment binds more strongly in the wider one than in the narrower, that gain is left out, as is any smaller repulsion."}, "checks_against_measurements": ["This model missed our pass mark against published processes (70% of each outcome right, and temperatures within 50 K, better than guessing their median and 75% in order). So did an earlier version, whose cases guided its changes. It ran at its own doses, on flat faces, and is fitted to no case, but wasn't built blind to any. Growth counted, self-limited or not, at any temperature that the paper tried, unless one foreign solid stayed favoured. The figures are rev-vdW-DF2's. Its new cases are too few for a pass. Of 6 processes that grew the metal, it grew it in 3, but all of those are just old cases with one more dose. In 6 that grew an oxide or a nitride, it grew no metal, but nothing else either. For 7 precursors, its temperatures of decomposition were a mean 219 K from the published ones (42% of the absolute temperature; +162 K with its sign), or 120 K (23%; +40 K) if their carbon can become graphite, against 85 K for guessing their median. Many of the published ones are only upper bounds, and one is disputed. On the old cases, which are no test of the changes, it grew the metal in 19 of the 24 that did (RPBE in 4, and rev-vdW-DF2 in 2 if every adsorbate crowds every other), and wrongly in 3 of the 11 that didn't. It was off by 78 K (16%; +58 K) in 18 lowest reported temperatures of growth, against 47 K for guessing, and by 267 K (50%; +255 K) in 8 of decomposition, or 126 K (24%; +37 K) with graphite, against 86 K. Temperatures outside 50 to 650 °C count as those ends, and without graphite 9 of the 15 precursors didn't decompose below 650 °C. Most of the processes that grew the metal burn the ligands of Ru, Rh or Ir, and none confirms the model's growth from a chloride, or of a silicide or an aluminide.", "The model also missed our pass mark on published processes for Co, Cu, Ni, Pt, W and four nitrides, with no silicide or aluminide among them. They were listed beforehand, but the model was then changed after runs on closely related cycles, and a few weren't calculated. In rev-vdW-DF2 it grew the metal in 13 of 15 that did (7 if every adsorbate crowds every other, and 4 in RPBE), though two of those were only a Cu precursor's own decomposition. The count stayed at 13 until more of nitrogen's steps were added, which made it 14, but that came after these results had been seen, so the gain is no test. It grew the metal in just 2 of 12 more that had been set aside as poorer tests. It grew a conducting nitride in 2 of 10 that did, and only from 450 °C. Of 28 that gave an oxide, another nitride or nothing, it wrongly grew the conductor in 11 (4 with that crowding), and nothing in 14. With O₂ or O₃ as the only co-reactant, all 12 processes of Co, Cu, Ni and W really gave oxides, but it gave the metal in 7. It was off by a mean 122 K (23% of the absolute temperature; +89 K with its sign) in 11 lowest reported temperatures of growth, most of all on the nitrides, against 79 K for guessing their median. In 11 temperatures of decomposition, many only bounds and none on Cu or Ni, it was off by 264 K (51%; +264 K), or 135 K (26%; +84 K) with graphite, against 66 K. Those figures count as 650 °C the 2 that didn't grow below that, and the 7 that didn't decompose (1 with graphite).", "Against the tabulated enthalpies of 26 whole reactions of 12 precursors (halides, carbonyls and RuO₄), for each molecule of precursor, the mean absolute error was 1.57 eV (47% of the mean size) in rev-vdW-DF2, 1.59 (47%) in r²SCAN+rVV10, 1.94 (57%) in optB88-vdW and 1.76 (52%) in RPBE. Every one was too far uphill in every method, so the methods' spread doesn't show this error. VASP repeated three of them in all but RPBE, and was a further 0.05 to 0.36 eV uphill (2% to 13% of the error). In rev-vdW-DF2, 93 differences between them of over 0.3 eV (5.1 on average) were 15% off, and 95% had the right sign. So rev-vdW-DF2 missed our pass mark (0.5 eV and 15%). For 3 that burn two precursors' ligands, the mean absolute error was 5.53 eV (8.9% of the mean size) in rev-vdW-DF2, 4.46 (7.1%) in r²SCAN+rVV10, 5.67 (9.1%) in optB88-vdW and 4.88 (7.8%) in RPBE. So rev-vdW-DF2 missed our pass mark (the same).", "Against 15 barriers of small molecules on Ru, Rh, Ir and NiAl, derived from measurements (three are those of functionals that match molecular beams, one of them RPBE), the mean absolute error was 0.41 eV (46% of the mean size) in rev-vdW-DF2, 0.50 (55%) in r²SCAN+rVV10, 0.35 (39%) in optB88-vdW and 0.16 (18%) in RPBE. On average rev-vdW-DF2 put the 7 from the gas 0.56 eV (77%) too low, the 5 splittings on the surface 0.29 eV (31%) too low and the 3 recombinations 0.28 eV (22%) too high. In rev-vdW-DF2, 29 differences between them of over 0.2 eV (0.87 on average) were 58% off, and 86% had the right sign. So rev-vdW-DF2 missed our pass mark (0.2 eV and 25%, with differences under 50% off and 85% right in sign). RPBE met it. Trends between faces are barely tested. No measured case had a halogen, a precursor or a large ligand, or was on Mo or a silicide.", "Against 9 binding energies of H, O and small molecules on Ru, Rh and Ir, derived from measurements, the mean absolute error was 0.33 eV (29% of the mean size) in rev-vdW-DF2, 0.49 (43%) in r²SCAN+rVV10, 0.33 (29%) in optB88-vdW and 0.29 (25%) in RPBE. In rev-vdW-DF2, all of them were too strong. RPBE's error is mostly that of NH₃ and two alkanes, which it binds too weakly or not at all. In rev-vdW-DF2, 7 differences between them of over 0.2 eV (0.61 on average) were 25% off, and 100% had the right sign. So rev-vdW-DF2 missed our pass mark (0.2 eV and 25%, with differences under 50% off and 85% right in sign). Trends between faces are barely tested. No measured case had a halogen, a precursor or a large ligand, or was on Mo or a compound."], "this_network": {"fragments": 76, "steps": {"with a saddle": 123, "with no saddle on their lowest proposed path": 3, "with an estimated top": 1, "dropped, since a fragment of theirs falls apart by itself": 1}, "layers": 18}, "how_steps_are_given": "Each functional's list is the reaction energy and the barrier (electronic, in eV), and log10 of the rate constant per second at 200, 300 and 400 °C. All are for the bare face, and count from reactants that lie apart, so crowding changes them. A rate is the constant times each reactant's coverage, and a landing's is for one site at its dose's pressure. The bonds and the prefactor are rev-vdW-DF2's, and the prefactor goes with the electronic barrier at 300 °C. The lists of fastest steps rank only scissions, chosen transfers and desorption, and not additions or most other reverse steps, which may be faster.", "cycle": {"simulation": "rev-vdW-DF2's at 350 °C", "outcome": "self-limited growth, with solid Si3N4 favoured; the precursor by itself deposits more if its residues can form TiC", "its last cycle's balance for each Ti atom, to two figures, without traces but with side reactions, which an endless supply of gas can make huge": "1.4 Ti(N(CH3)2)2Cl2(g) + 2.6 SiH4(g) → TiSi2(s) + 0.42 TiCl4(g) + 2.8 CH3NCH2(g) + 0.56 SiCl2(g) + 6.5 H2(g)", "route": "One closed route along that cycle's net flows, for one unit of TiSi2. Others run beside it, so its net reaction needn't be the balance. On balance this route takes up no H2.", "net": {"reaction": "Ti(N(CH3)2)2Cl2(g) + 3 SiH4(g) → TiSi2(s) + 2 CH3NCH2(g) + SiCl2(g) + 7 H2(g)", "electronic energy, and free energy at 200, 300 and 400 °C with each gas at 1 bar, in eV": {"rev-vdW-DF2": [3.89, -0.14, -0.86, -1.6], "r²SCAN+rVV10": [4.72, 0.68, -0.04, -0.77], "optB88-vdW": [4.42, 0.38, -0.34, -1.08], "RPBE": [3.95, -0.09, -0.81, -1.54]}, "agreement": "The functionals agree on the sign at 300 °C, where they differ by up to 0.82 eV, or 160% of its mean size.", "by_other_methods": {"about": "Enthalpy at 298 K, partly from measurement. The gases and the solid's free atoms are in each method, in Gaussians, with rev-vdW-DF2's vibrations. The atoms condense by their elements' measured enthalpies of sublimation (CRC Handbook, 2000), and a compound forms from its elements in rev-vdW-DF2. It has no spin–orbit coupling, whose lowering of a heavy atom would put deposition further downhill. No rate or simulation uses it. Against the tabulated enthalpies of 12 reductions of gaseous halides and oxides by H₂, the mean absolute error was 0.46 eV (20% of the mean size) in ωB97M-V, 0.55 (23%) in ωB97M(2) and 0.35 (15%) in CCSD(T). So ωB97M-V missed our pass mark (0.5 eV and 15%). On the 26 reactions by which the slabs' methods were checked, the mean absolute error was 0.72 eV (21% of the mean size) in ωB97M-V, 0.85 (25%) in ωB97M(2) and 0.32 (9.4%) in CCSD(T). On the 3 that burn ligands, the mean absolute error was 1.68 eV (2.7% of the mean size) in ωB97M-V, 1.68 (2.7%) in ωB97M(2) and 0.32 (2.1%) in CCSD(T) (on the 1 that gave a value). No scored case had Rh or Ir.", "enthalpy_at_25_°C_eV": {"CCSD(T)": 3.34, "ωB97M-V": 2.87, "ωB97M(2)": 3.4}}}, "doses": [{"dose": "Ti(N(CH3)2)2Cl2", "sum": "Ti(N(CH3)2)2Cl2(g) + 3 Si* → TiSi2(s) + 2 CH3NCH2(g) + SiCl2(g) + H2(g)", "steps": [{"step": "Ti(N(CH3)2)2Cl2(g) → Ti(N(CH3)2)2Cl2*", "rev-vdW-DF2": [-1.69, 0.0, 3.7, 3.7, 3.7], "r²SCAN+rVV10": [-1.89, 0.0, 3.7, 3.7, 3.7], "optB88-vdW": [-1.66, 0.0, 3.7, 3.7, 3.7], "RPBE": [0.32, 0.32, -8.6, -7.8, -7.1]}, {"step": "Ti(N(CH3)2)2Cl2* → Ti(N(CH3)2)2Cl* + Cl*", "note": "Its lowest proposed path had no saddle. Any further barrier is the height of a pose on that path over the lowest one.", "rev-vdW-DF2": [-0.4, 10.8, 11.0, 11.2], "r²SCAN+rVV10": [-0.47, 0.03, 11.9, 11.9, 12.0], "optB88-vdW": [-0.37, 10.8, 11.0, 11.2], "RPBE": [-0.34, 0.27, 9.3, 9.8, 10.2], "log10_prefactor": 12.2}, {"step": "Ti(N(CH3)2)2Cl* → Ti(N(CH3)2)Cl* + N(CH3)2*", "rev-vdW-DF2": [-0.55, 0.1, 12.1, 12.3, 12.4], "r²SCAN+rVV10": [-0.56, 0.1, 12.0, 12.2, 12.3], "optB88-vdW": [-0.48, 0.1, 12.0, 12.2, 12.3], "RPBE": [-0.43, 0.02, 12.8, 12.9, 12.9], "bonds_at_the_saddle": "Ti–N 2.88 Å", "log10_prefactor": 13.1}, {"step": "Ti(N(CH3)2)Cl* → TiCl* + N(CH3)2*", "rev-vdW-DF2": [-0.22, 0.29, 10.2, 10.7, 11.1], "r²SCAN+rVV10": [-0.21, 0.31, 9.9, 10.5, 10.9], "optB88-vdW": [-0.2, 0.27, 10.4, 10.9, 11.2], "RPBE": [-0.23, 0.0, 13.0, 13.1, 13.1], "bonds_at_the_saddle": "Ti–N 3.05 Å", "log10_prefactor": 13.3}, {"step": "N(CH3)2* → CH3NCH2* + H*", "times": "2", "rev-vdW-DF2": [0.35, 1.37, -0.1, 2.2, 3.8], "r²SCAN+rVV10": [0.28, 1.45, -0.9, 1.5, 3.2], "optB88-vdW": [0.37, 1.43, -0.6, 1.8, 3.4], "RPBE": [0.43, 1.5, -1.4, 1.1, 2.9], "bonds_at_the_saddle": "C–H 1.55 Å", "log10_prefactor": 14.3}, {"step": "CH3NCH2* → CH3NCH2(g)", "times": "2", "rev-vdW-DF2": [1.69, 1.69, 0.9, 3.8, 5.9], "r²SCAN+rVV10": [1.88, 1.88, -1.1, 2.2, 4.5], "optB88-vdW": [1.67, 1.67, 1.1, 4.0, 6.1], "RPBE": [0.7, 0.7, 11.4, 12.5, 13.1], "log10_prefactor": 18.7}, {"step": "TiCl* → Ti* + Cl*", "rev-vdW-DF2": [0.67, 1.21, -0.9, 1.4, 2.9], "r²SCAN+rVV10": [0.66, 1.35, -2.4, 0.1, 1.9], "optB88-vdW": [0.74, 1.2, -0.8, 1.4, 3.0], "RPBE": [0.89, 1.53, -4.3, -1.5, 0.5], "bonds_at_the_saddle": "Ti–Cl 2.95 Å", "log10_prefactor": 12.0}, {"step": "Cl* + Si* → SiCl*", "rev-vdW-DF2": [0.18, 0.89, 3.2, 4.9, 6.0], "r²SCAN+rVV10": [0.22, 1.03, 1.7, 3.6, 4.9], "optB88-vdW": [0.23, 0.97, 2.3, 4.1, 5.4], "RPBE": [-0.05, 0.72, 5.0, 6.3, 7.2], "bonds_at_the_saddle": "Si–Cl 2.57 Å", "log10_prefactor": 12.7}, {"step": "SiCl* + Cl* → SiCl2*", "rev-vdW-DF2": [0.72, 1.12, 0.7, 2.8, 4.3], "r²SCAN+rVV10": [0.73, 1.32, -1.5, 1.0, 2.7], "optB88-vdW": [0.6, 1.06, 1.4, 3.3, 4.7], "RPBE": [0.56, 1.22, -0.4, 1.9, 3.5], "bonds_at_the_saddle": "Si–Cl 2.38 Å", "log10_prefactor": 12.6}, {"step": "SiCl2* → SiCl2(g)", "rev-vdW-DF2": [2.13, 2.13, -4.8, -1.1, 1.5], "r²SCAN+rVV10": [2.53, 2.53, -9.1, -4.6, -1.5], "optB88-vdW": [2.08, 2.08, -4.3, -0.7, 1.9], "RPBE": [1.49, 1.49, 2.0, 4.5, 6.3], "log10_prefactor": 17.6}, {"step": "2 H* → H2*", "note": "Its top is the highest of several saddles.", "rev-vdW-DF2": [0.77, 0.95, 3.6, 5.5, 6.8], "r²SCAN+rVV10": [0.99, 1.16, 1.5, 3.7, 5.3], "optB88-vdW": [0.72, 0.92, 4.0, 5.9, 7.1], "RPBE": [0.57, 0.84, 4.9, 6.5, 7.7], "bonds_at_the_saddle": "H–H 0.77 Å", "log10_prefactor": 13.9}, {"step": "H2* → H2(g)", "rev-vdW-DF2": [0.05, 0.05, 11.1, 11.0, 11.0], "r²SCAN+rVV10": [0.04, 0.04, 11.2, 11.1, 11.0], "optB88-vdW": [0.06, 0.06, 11.0, 10.9, 10.9], "RPBE": [-0.01, 0.0, 11.7, 11.5, 11.4], "log10_prefactor": 11.5}, {"step": "Ti* → Ti(s)", "reaction_energy_eV": {"rev-vdW-DF2": 0.47, "r²SCAN+rVV10": 0.6, "optB88-vdW": 0.43, "RPBE": 0.49}}, {"step": "1/2 Ti(s) + Si* → 1/2 TiSi2(s)", "times": "2", "reaction_energy_eV": {"rev-vdW-DF2": -0.81, "r²SCAN+rVV10": -0.82, "optB88-vdW": -0.71, "RPBE": -0.78}}]}, {"dose": "SiH4", "sum": "3 SiH4(g) → 6 H2(g) + 3 Si*", "steps": [{"step": "SiH4(g) → SiH4*", "times": "3", "rev-vdW-DF2": [-0.22, 0.0, 5.0, 4.8, 4.7], "r²SCAN+rVV10": [-0.21, 0.0, 4.9, 4.8, 4.7], "optB88-vdW": [-0.21, 0.0, 4.9, 4.7, 4.6], "RPBE": [0.32, 0.32, -0.7, 0.1, 0.7]}, {"step": "SiH4* → SiH3* + H*", "times": "3", "rev-vdW-DF2": [-1.15, 0.08, 12.1, 12.1, 12.1], "r²SCAN+rVV10": [-1.35, 0.06, 12.3, 12.3, 12.3], "optB88-vdW": [-1.08, 0.15, 11.4, 11.5, 11.6], "RPBE": [-1.04, 11.5, 11.7, 11.8], "bonds_at_the_saddle": "Si–H 1.80 Å", "log10_prefactor": 12.8}, {"step": "SiH3* → SiH2* + H*", "times": "3", "rev-vdW-DF2": [-0.03, 0.55, 7.9, 8.8, 9.4], "r²SCAN+rVV10": [-0.17, 0.63, 7.0, 8.1, 8.9], "optB88-vdW": [0.05, 0.58, 7.6, 8.6, 9.2], "RPBE": [0.04, 0.59, 7.4, 8.4, 9.1], "bonds_at_the_saddle": "Si–H 2.31 Å", "log10_prefactor": 13.6}, {"step": "SiH2* → SiH* + H*", "times": "3", "rev-vdW-DF2": [-0.49, 0.2, 11.7, 12.0, 12.3], "r²SCAN+rVV10": [-0.51, 0.33, 10.4, 10.9, 11.3], "optB88-vdW": [-0.42, 0.29, 10.8, 11.3, 11.6], "RPBE": [-0.53, 0.17, 12.0, 12.3, 12.5], "bonds_at_the_saddle": "Si–H 2.15 Å", "log10_prefactor": 13.8}, {"step": "SiH* → Si* + H*", "times": "3", "rev-vdW-DF2": [0.02, 0.42, 8.8, 9.5, 10.0], "r²SCAN+rVV10": [-0.03, 0.46, 8.4, 9.2, 9.7], "optB88-vdW": [-0.03, 0.39, 9.2, 9.8, 10.2], "RPBE": [0.08, 0.49, 8.1, 8.9, 9.5], "bonds_at_the_saddle": "Si–H 2.14 Å", "log10_prefactor": 13.2}, {"step": "2 H* → H2*", "times": "6", "values": "as above"}, {"step": "H2* → H2(g)", "times": "6", "values": "as above"}]}]}, "competing_reactions": {"fastest_steps_of_each_reactant_and_ligand": {"Ti(N(CH3)2)2Cl2*": [{"step": "Ti(N(CH3)2)2Cl2* → Ti(N(CH3)2)2Cl* + Cl*", "values": "as above"}, {"step": "Ti(N(CH3)2)2Cl2* → Ti(N(CH3)2)Cl2* + N(CH3)2*", "rev-vdW-DF2": [-0.36, 0.43, 8.3, 9.1, 9.7], "r²SCAN+rVV10": [-0.37, 0.46, 7.9, 8.8, 9.4], "optB88-vdW": [-0.39, 0.38, 8.8, 9.5, 10.0], "RPBE": [-0.53, 0.41, 8.5, 9.3, 9.8], "bonds_at_the_saddle": "Ti–N 3.33 Å", "log10_prefactor": 12.9}, {"step": "Ti(N(CH3)2)2Cl2* + Si* → Ti(N(CH3)2)2Cl* + SiCl*", "rev-vdW-DF2": [-0.22, 0.52, 6.4, 7.3, 8.0], "r²SCAN+rVV10": [-0.25, 0.61, 5.5, 6.6, 7.4], "optB88-vdW": [-0.14, 0.58, 5.8, 6.9, 7.6], "RPBE": [-0.39, 0.55, 6.2, 7.2, 7.9], "bonds_at_the_saddle": "Ti–Cl 2.37 Å, Cl–Si 2.78 Å", "log10_prefactor": 12.0}, {"step": "Ti(N(CH3)2)2Cl2* → Ti(N(CH3)2)2Cl2(g)", "rev-vdW-DF2": [1.69, 1.69, 4.0, 6.9, 8.9], "r²SCAN+rVV10": [1.89, 1.89, 1.8, 5.1, 7.4], "optB88-vdW": [1.66, 1.66, 4.2, 7.1, 9.1], "RPBE": [-0.32, 0.0, 13.0, 13.1, 13.1], "log10_prefactor": 21.7}], "SiH4*": [{"step": "SiH4* → SiH4(g)", "rev-vdW-DF2": [0.22, 0.22, 13.0, 13.1, 13.1], "r²SCAN+rVV10": [0.21, 0.21, 13.0, 13.1, 13.1], "optB88-vdW": [0.21, 0.21, 13.0, 13.1, 13.1], "RPBE": [-0.32, 0.0, 13.0, 13.1, 13.1], "log10_prefactor": 15.0}, {"step": "SiH4* → SiH3* + H*", "values": "as above"}, {"step": "SiH4* + Cl* → SiH3* + HCl*", "note": "Its top is the highest of several saddles.", "rev-vdW-DF2": [0.51, 0.98, 3.2, 4.9, 6.0], "r²SCAN+rVV10": [0.52, 1.01, 2.9, 4.6, 5.8], "optB88-vdW": [0.55, 1.08, 2.2, 4.0, 5.3], "RPBE": [0.27, 0.91, 4.0, 5.5, 6.5], "bonds_at_the_saddle": "Si–H 2.18 Å, H–Cl 1.64 Å", "log10_prefactor": 13.5}], "H2*": [{"step": "H2* → H2(g)", "values": "as above"}, {"step": "H2* → 2 H*", "note": "Its top is the highest of several saddles.", "rev-vdW-DF2": [-0.77, 0.18, 8.2, 8.5, 8.7], "r²SCAN+rVV10": [-0.99, 0.16, 8.4, 8.7, 8.9], "optB88-vdW": [-0.72, 0.2, 8.0, 8.4, 8.6], "RPBE": [-0.57, 0.27, 7.2, 7.7, 8.1], "bonds_at_the_saddle": "H–H 0.77 Å", "log10_prefactor": 10.1}, {"step": "H2* + Cl* → HCl* + H*", "rev-vdW-DF2": [0.89, 1.4, -4.9, -2.3, -0.6], "r²SCAN+rVV10": [0.87, 1.47, -5.5, -2.9, -1.0], "optB88-vdW": [0.91, 1.44, -5.2, -2.6, -0.8], "RPBE": [0.74, 1.49, -5.7, -3.0, -1.2], "bonds_at_the_saddle": "H–H 0.86 Å, H–Cl 1.77 Å", "log10_prefactor": 10.0}], "N(CH3)2*": [{"step": "N(CH3)2* → CH3NCH2* + H*", "values": "as above"}]}, "the_precursor_alone": {"about": "One dose and purge of the precursor on the clean face at 400 °C, in rev-vdW-DF2's simulation.", "gases_given_off_less_taken_up_per_nm2": {"H2(g)": 6.6, "CH3NCH2(g)": 6.5, "Ti(N(CH3)2)2Cl2(g)": -3.8, "TiCl4(g)": 1.6, "TiCl3(g)": 0.18}, "left_on_each_nm2": {"Si*": 3.5, "C*": 2.3, "N*": 1.1, "TiCl*": 0.43}, "one_of_its_routes": "1/2 TiSi2(s) + Ti(N(CH3)2)2Cl2(g) → TiSi(s) + 1/2 TiCl4(g) + 2 CH3NCH2(g) + H2(g)", "steps": [{"step": "Ti(N(CH3)2)2Cl2(g) → Ti(N(CH3)2)2Cl2*", "values": "as above"}, {"step": "Ti(N(CH3)2)2Cl2* → Ti(N(CH3)2)2Cl* + Cl*", "values": "as above"}, {"step": "Ti(N(CH3)2)2Cl* → Ti(N(CH3)2)Cl* + N(CH3)2*", "values": "as above"}, {"step": "Ti(N(CH3)2)Cl* → Ti(N(CH3)2)* + Cl*", "rev-vdW-DF2": [0.22, 0.81, 5.2, 6.7, 7.7], "r²SCAN+rVV10": [0.25, 0.78, 5.6, 7.0, 8.0], "optB88-vdW": [0.25, 0.8, 5.4, 6.8, 7.8], "RPBE": [-0.03, 0.37, 10.0, 10.6, 11.1], "bonds_at_the_saddle": "Ti–Cl 3.12 Å", "log10_prefactor": 13.9}, {"step": "Ti(N(CH3)2)* → Ti(CH3NCH2)* + H*", "rev-vdW-DF2": [0.18, 0.99, 3.2, 4.8, 5.9], "r²SCAN+rVV10": [0.11, 1.05, 2.6, 4.3, 5.5], "optB88-vdW": [0.24, 1.05, 2.6, 4.3, 5.5], "RPBE": [0.33, 1.19, 1.1, 3.1, 4.5], "bonds_at_the_saddle": "C–H 1.79 Å", "log10_prefactor": 13.5}, {"step": "Ti(CH3NCH2)* → Ti* + CH3NCH2*", "rev-vdW-DF2": [0.4, 1.19, -0.5, 1.7, 3.2], "r²SCAN+rVV10": [0.37, 1.26, -1.2, 1.1, 2.8], "optB88-vdW": [0.44, 1.19, -0.5, 1.7, 3.2], "RPBE": [0.78, 1.58, -4.7, -1.7, 0.3], "bonds_at_the_saddle": "Ti–N 2.53 Å", "log10_prefactor": 12.2}, {"step": "N(CH3)2* → CH3NCH2* + H*", "values": "as above"}, {"step": "CH3NCH2* → CH3NCH2(g)", "times": "2", "values": "as above"}, {"step": "Ti* + Cl* → TiCl*", "times": "1/2", "rev-vdW-DF2": [-0.67, 0.54, 7.0, 8.0, 8.7], "r²SCAN+rVV10": [-0.66, 0.69, 5.4, 6.7, 7.6], "optB88-vdW": [-0.74, 0.46, 7.9, 8.7, 9.3], "RPBE": [-0.89, 0.64, 5.9, 7.1, 7.9], "bonds_at_the_saddle": "Ti–Cl 2.95 Å", "log10_prefactor": 12.8}, {"step": "TiCl* + Cl* → TiCl2*", "times": "1/2", "rev-vdW-DF2": [0.32, 0.61, 6.3, 7.5, 8.2], "r²SCAN+rVV10": [0.4, 0.54, 7.1, 8.1, 8.8], "optB88-vdW": [0.3, 0.57, 6.8, 7.8, 8.6], "RPBE": [0.35, 0.37, 8.9, 9.6, 10.1], "bonds_at_the_saddle": "Ti–Cl 3.16 Å", "log10_prefactor": 12.8}, {"step": "TiCl2* + Cl* → TiCl3*", "times": "1/2", "rev-vdW-DF2": [0.18, 0.63, 5.9, 7.1, 7.9], "r²SCAN+rVV10": [0.18, 0.71, 5.0, 6.3, 7.3], "optB88-vdW": [0.02, 0.45, 7.8, 8.6, 9.2], "RPBE": [0.4, 0.49, 7.4, 8.3, 9.0], "bonds_at_the_saddle": "Ti–Cl 3.35 Å", "log10_prefactor": 12.6}, {"step": "TiCl3* + Cl* → TiCl4*", "times": "1/2", "rev-vdW-DF2": [1.39, 1.39, -0.5, 2.0, 3.7], "r²SCAN+rVV10": [1.55, 1.55, -1.8, 0.9, 2.8], "optB88-vdW": [1.29, 1.31, -0.1, 2.3, 4.0], "RPBE": [0.34, 0.88, 4.5, 6.1, 7.2], "bonds_at_the_saddle": "Ti–Cl 2.37 Å", "log10_prefactor": 14.3}, {"step": "TiCl4* → TiCl4(g)", "times": "1/2", "rev-vdW-DF2": [0.44, 0.44, 11.6, 12.2, 12.6], "r²SCAN+rVV10": [0.45, 0.45, 11.5, 12.1, 12.5], "optB88-vdW": [0.56, 0.56, 10.3, 11.2, 11.7], "RPBE": [-0.24, 0.0, 13.0, 13.1, 13.1], "log10_prefactor": 16.1}, {"step": "2 H* → H2*", "values": "as above"}, {"step": "H2* → H2(g)", "values": "as above"}, {"step": "Ti* → Ti(s)", "times": "1/2", "values": "as above"}, {"step": "TiSi2(s) → TiSi(s) + Si*", "reaction_energy_eV": {"rev-vdW-DF2": 0.1, "r²SCAN+rVV10": 0.0, "optB88-vdW": -0.03, "RPBE": 0.07}}, {"step": "1/2 Ti(s) + Si* → 1/2 TiSi2(s)", "values": "as above"}]}, "by_thermodynamics": {"about": "Each reactant's most favourable overall reaction by itself or with the film, whatever its rate, among the calculated solids and this network's gases, by rev-vdW-DF2's free energy at 300 °C.", "Ti(N(CH3)2)2Cl2": {"reaction": "11/6 TiSi2(s) + Ti(N(CH3)2)2Cl2(g) → 11/3 SiC(s) + 1/3 TiC(s) + 2 TiN(s) + 1/2 TiCl4(g) + 6 H2(g)", "electronic energy, and free energy at 200, 300 and 400 °C with each gas at 1 bar, in eV": {"rev-vdW-DF2": [-4.0, -7.86, -8.39, -8.93], "r²SCAN+rVV10": [-4.29, -8.15, -8.68, -9.22], "optB88-vdW": [-4.66, -8.53, -9.05, -9.59], "RPBE": [-1.67, -5.54, -6.07, -6.61]}, "agreement": "The functionals agree on the sign at 300 °C, where they differ by up to 2.98 eV, or 37% of its mean size."}, "SiH4": {"reaction": "SiH4(g) → Si(s) + 2 H2(g)", "electronic energy, and free energy at 200, 300 and 400 °C with each gas at 1 bar, in eV": {"rev-vdW-DF2": [-0.24, -0.74, -0.84, -0.94], "r²SCAN+rVV10": [-0.18, -0.69, -0.78, -0.88], "optB88-vdW": [-0.2, -0.7, -0.8, -0.9], "RPBE": [0.0, -0.51, -0.6, -0.7]}, "agreement": "The functionals agree on the sign at 300 °C, where they differ by up to 0.24 eV, or 32% of its mean size."}, "H2": "none"}, "decomposition_in_the_gas": {"method": "Single points in Gaussian bases in our DFT code, on PBE0-D3(BJ) structures, for the single steps that a search with the learned potential OrbMol-v2 found likeliest. Saddles have transition-state theory's rates, and bonds that break without one a ceiling, from rejoining at every collision. The rates are for 10 Pa of the vapour in 100 Pa of N2, and are forward ones alone, so less is lost where the products rejoin. Surfaces, chains and routes of several steps aren't counted, and can be far faster. Against 5 measured rates of silanes' and aluminium alkyls' eliminations at high pressure, the rates were off by a mean factor of 18.1 in ωB97M-V, 19.8 in PBE0-D3(BJ) and 86.0 in r²SCAN-D4. As free-energy barriers, in ωB97M-V, 8 differences between them of over 0.2 eV (0.68 on average) were 29% off, and 100% had the right sign. So ωB97M-V missed our pass mark (tenfold, with differences under 50% off and 85% right in sign). No transition metal's rate was checked, nor the slowing at low pressure. These rates aren't in the simulation.", "Ti(N(CH3)2)2Cl2": {"fastest_at_400_°C": "Ti(N(CH3)2)2Cl2 → Ti(CH3NCH2)Cl2 + HN(CH3)2", "log10 of the calculated channels' forward rate per second at 200, 300 and 400 °C": {"ωB97M-V": [-5.5, -2.4, -0.1], "PBE0-D3(BJ)": [-4.7, -1.2, 0.9], "r²SCAN-D4": [-6.1, -1.7, 0.5], "ωB97M(2)": [-5.4, -2.3, -0.1], "CCSD(T)": [-5.7, -2.2, 0.0]}}, "SiH4": {"fastest_at_400_°C": "SiH4 → SiH2 + H2", "doubts": ["This molecule is one of the check's. At 837 °C and high pressure, ωB97M-V's rate for single molecules is 7.4 times too slow."], "log10 of the calculated channels' forward rate per second at 200, 300 and 400 °C": {"ωB97M-V": [-13.9, -9.4, -6.3], "PBE0-D3(BJ)": [-14.8, -10.2, -6.9], "r²SCAN-D4": [-15.2, -10.5, -7.2], "ωB97M(2)": [-14.9, -10.2, -7.0], "CCSD(T)": [-14.4, -9.8, -6.7]}}, "H2": {"fastest_at_400_°C": "H2 → 2 H", "log10 of a ceiling on the calculated channels' forward rate per second at 200, 300 and 400 °C": {"ωB97M-V": [-39.8, -31.6, -25.8], "PBE0-D3(BJ)": [-38.0, -30.1, -24.5], "r²SCAN-D4": [-39.4, -31.3, -25.6], "ωB97M(2)": [-39.8, -31.6, -25.8], "CCSD(T)": [-40.2, -31.9, -26.1]}}}}, "simulated_growth": {"about": "Simulated every 25 °C. Growth is the metal's atoms a nm² in the last cycle, and counts from 0.15. It's unlimited, as in chemical vapour deposition, if it's over 30 or if a dose of the precursor by itself still deposits over a quarter as much after 200 to 1,900 s of it, on the shared steps, which lack any traps or routes that this cycle's add. That deposit may then still be changing, by tenfold or more. What one reactant deposits otherwise is named at about that share, and etching is a net loss of the metal. Such rates assume an endless supply of gas. Self-limited growth needn't be saturated, since the cycle may clear the residues that stop a reactant by itself. A window is where growth is self-limited, the metal's share of the deposit is within 9 at.% of the film's, the precursor doesn't go on depositing with its residues, and no foreign solid is named. One is named only if it's favoured at the end of every dose (in unlimited growth, of the precursor's), among the elements and the incomplete set of compounds, nearly all binary, that were calculated. The face also has to hold over one atom a nm² of each of its foreign elements, even if only in whole ligands, so a solid may be favoured within a window too. Of several, the one that gains most for each of its atoms is named, though another may be more stable. All four functionals put every checked deposition from a halide, a carbonyl or RuO4 too far uphill, by about half of its enthalpy's mean size, so a lack of growth, or etching, may be false even where they agree.", "doubt": "Any metal from the precursor by itself grows at this compound face's rates, though it would soon cover the face, so such growth may be false. The precursor's carbon has no sink in the model's main runs, so any that stays shuts the face, and limits the growth by assumption. A lack of deposition by the precursor alone, or a window's upper end, is therefore no sign that it's stable. In the other limit, if its carbon can also become graphite with no barrier, which may be too easy, the precursor alone first goes on depositing at 175 °C in rev-vdW-DF2. Only bare C atoms and chains become graphite, so any other fragments can jam the face, and delay that by over 100 K. ", "rev-vdW-DF2": {"outcomes": {"50 to 250 °C": "no growth of TiSi2, with solid Si3N4 favoured", "275 °C": "no growth of TiSi2, with solid Si3N4 favoured; the precursor by itself deposits more if its residues can form TiC", "300 to 425 °C": "self-limited growth, with solid Si3N4 favoured; the precursor by itself deposits more if its residues can form TiC", "450 to 575 °C": "self-limited growth, with solid SiC favoured; the precursor by itself deposits more if its residues can form TiC", "600 to 650 °C": "no growth of TiSi2, with solid SiC favoured; the precursor by itself deposits more if its residues can form TiC"}, "°C": [100, 150, 200, 250, 300, 350, 400], "Ti in a cycle": [0, 0.0094, 0.025, 0.055, 0.24, 0.78, 0.88], "Si in a cycle": [0.0063, 0.019, 0.05, 0.11, 0.48, 1.6, 1.8], "Ti from the precursor alone, with no sink for its carbon": [0, 0.03, 0.018, 0.011, 0.006, 0.0079, 0.0077], "the same if its residues can form solids": [0, 0.03, 0.015, 0.06, 0.38, 4.2, 14], "Ti from the precursor alone, if its residues can form solids, and its carbon graphite, with no barrier": [0, 0.057, 0.075, 0.14, 0.98, 10, 40], "still_changing_in_the_last_cycle": "125, 250 to 350, 475 to 550 and 600 °C", "earlier_cycles_that_did_grow_where_the_last_doesn't,_if_ten_or_more": {"275 °C": 32}, "C left in broken ligands by its first dose": [8.8, 7.8, 6.6, 4.4, 2.3, 2.3, 2.3], "at_275_°C_where_the_cycles_give_no_growth": {"left_on_each_nm2": {"Si*": 15, "N*": 3.4, "C*": 0.36, "Cl*": 0.17}, "most_limiting_step": "N(CH3)2* → CH3NCH2* + H*, in the dose and purge of Ti(N(CH3)2)2Cl2. Its barrier on the bare face is 1.37 eV. Made ten times faster both ways, it raises the growth a few cycles later from 0.11 to 0.25, the most of 26 tried that pile up no residue. Over the last 20 of 200 more cycles the mean growth is 0.092 with that haste, and 0.054 without."}}, "r²SCAN+rVV10": {"outcomes": {"50 to 300 °C": "no growth of TiSi2, with solid Si3N4 favoured", "325 °C": "no growth of TiSi2, with solid Si3N4 favoured; the precursor by itself deposits more if its residues can form TiC", "350 to 500 °C": "self-limited growth, with solid Si3N4 favoured; the precursor by itself deposits more if its residues can form TiC", "525 to 650 °C": "self-limited growth, with solid SiC favoured; the precursor by itself deposits more if its residues can form TiC"}, "°C": [100, 150, 200, 250, 300, 350, 400], "Ti in a cycle": [0, 0.0078, 0.022, 0.05, 0.082, 0.26, 0.85], "Si in a cycle": [0, 0.016, 0.045, 0.1, 0.16, 0.51, 1.7], "Ti from the precursor alone, with no sink for its carbon": [0, 0, 0.025, 0, 0, 0, 0.0097], "the same if its residues can form solids": [0, 0, 0.025, 0.043, 0.12, 0.56, 4.9], "Ti from the precursor alone, if its residues can form solids, and its carbon graphite, with no barrier": [0, 0, 0.074, 0, 0.36, 2.1, 12], "still_changing_in_the_last_cycle": "50, 225, 300 to 400 and 550 to 625 °C", "earlier_cycles_that_did_grow_where_the_last_doesn't,_if_ten_or_more": {"325 °C": 88}, "C left in broken ligands by its first dose": [5.7, 9.2, 8.6, 5.2, 2.6, 2.3, 2.3], "at_325_°C_where_the_cycles_give_no_growth": {"left_on_each_nm2": {"Si*": 15, "N*": 4.0, "C*": 0.16, "Cl*": 0.15}, "most_limiting_step": "N(CH3)2* → CH3NCH2* + H*, in the dose and purge of Ti(N(CH3)2)2Cl2. Its barrier on the bare face is 1.45 eV. Made ten times faster both ways, it raises the growth a few cycles later from 0.13 to 0.39, the most of 26 tried that pile up no residue. Over the last 20 of 200 more cycles the mean growth is 0.13 with that haste, and 0.078 without."}}, "optB88-vdW": {"outcomes": {"50 to 250 °C": "no growth of TiSi2, with solid Si3N4 favoured", "275 °C": "no growth of TiSi2, with solid Si3N4 favoured; the precursor by itself deposits more if its residues can form TiC", "300 to 400 °C": "self-limited growth, with solid Si3N4 favoured; the precursor by itself deposits more if its residues can form TiC", "425 to 650 °C": "self-limited growth, with solid SiC favoured; the precursor by itself deposits more if its residues can form TiC"}, "°C": [100, 150, 200, 250, 300, 350, 400], "Ti in a cycle": [0, 0, 0.006, 0.04, 0.22, 0.81, 1.3], "Si in a cycle": [0.0053, 0, 0.012, 0.08, 0.43, 1.6, 2.6], "Ti from the precursor alone, with no sink for its carbon": [0, 0.02, 0.015, 0, 0.023, 0.02, 0.011], "the same if its residues can form solids": [0, 0.024, 0.022, 0.051, 0.93, 4.8, 22], "Ti from the precursor alone, if its residues can form solids, and its carbon graphite, with no barrier": [0, 0.027, 0.014, 0.15, 2.1, 12, 57], "still_changing_in_the_last_cycle": "125 and 500 to 600 °C", "C left in broken ligands by its first dose": [6.9, 7.3, 5.6, 5.2, 2.4, 2.3, 2.3], "at_275_°C_where_the_cycles_give_no_growth": {"left_on_each_nm2": {"Si*": 15, "N*": 1.8, "C*": 1.8, "Cl*": 0.079}, "most_limiting_step": "N(CH3)2* → CH3NCH2* + H*, in the dose and purge of Ti(N(CH3)2)2Cl2. Its barrier on the bare face is 1.43 eV. Made ten times faster both ways, it raises the growth a few cycles later from 0.1 to 0.21, the most of 22 tried that pile up no residue. Over the last 20 of 200 more cycles the mean growth is 0.15 with that haste, and 0.088 without."}}, "RPBE": {"outcomes": {"50 to 650 °C": "no growth of TiSi2"}, "°C": [100, 150, 200, 250, 300, 350, 400], "Ti in a cycle": [0, 0, 0, 0, 0, 0, 0], "Si in a cycle": [0, 0, 0, 0, 0.017, 0, 0], "Ti from the precursor alone, with no sink for its carbon": [0, 0, 0, 0, 0, 0, 0], "Ti from the precursor alone, if its residues can form solids, and its carbon graphite, with no barrier": [0, 0, 0, 0, 0, 0, 0], "still_changing_in_the_last_cycle": "325 °C", "C left in broken ligands by its first dose": [0, 0, 0, 0, 0, 0, 0], "at_400_°C_where_the_cycles_give_no_growth": {"left_on_each_nm2": {"Si*": 9.9}}}, "rev-vdW-DF2, if every adsorbate crowds every other": {"50 to 75 °C": "no growth of TiSi2, with solid TiN favoured", "100 to 125 °C": "no growth of TiSi2, with solid Si3N4 favoured", "150 to 200 °C": "no growth of TiSi2, with solid C favoured", "225 to 300 °C": "no growth of TiSi2, with solid Si3N4 favoured", "325 to 500 °C": "no growth of TiSi2", "525 to 650 °C": "no growth of TiSi2; the precursor by itself deposits more if its residues can form TiC"}, "rev-vdW-DF2, if a metal atom can join or leave the film with one halogen, as at a kink": {"50 to 250 °C": "no growth of TiSi2, with solid Si3N4 favoured", "275 °C": "no growth of TiSi2, with solid Si3N4 favoured; the precursor by itself deposits more if its residues can form TiC", "300 to 425 °C": "self-limited growth, with solid Si3N4 favoured; the precursor by itself deposits more if its residues can form TiC", "450 to 575 °C": "self-limited growth, with solid SiC favoured; the precursor by itself deposits more if its residues can form TiC", "600 to 650 °C": "no growth of TiSi2, with solid SiC favoured; the precursor by itself deposits more if its residues can form TiC"}}, "one_simulated_cycle": {"about": "Cycle 100 of rev-vdW-DF2's simulation at 350 °C, on each nm². Only the largest amounts are given.", "doses": [{"dose": "Ti(N(CH3)2)2Cl2", "gases_given_off_less_taken_up": {"CH3NCH2(g)": 2.0, "Ti(N(CH3)2)2Cl2(g)": -1.1, "H2(g)": 1.1, "SiCl2(g)": 0.42, "TiCl4(g)": 0.32}, "left_after_its_purge": {"Si*": 13, "N*": 3.4, "C*": 0.57, "SiN(CH3)2*": 0.21, "Cl*": 0.053}, "change_in_solids": {"TiSi2(s)": 0.77}}, {"dose": "SiH4", "gases_given_off_less_taken_up": {"H2(g)": 4.1, "SiH4(g)": -2.0, "CH3NCH2(g)": 0.21, "SiCl2(g)": 0.011}, "left_after_its_purge": {"Si*": 15, "N*": 3.4, "C*": 0.57}, "change_in_solids": {}}, {"dose": "H2", "gases_given_off_less_taken_up": {"H2(g)": -0.06, "HCl(g)": 0.032, "C2H4(g)": 0.02, "HCN(g)": 0.0093}, "left_after_its_purge": {"Si*": 15, "N*": 3.4, "C*": 0.53}, "change_in_solids": {}}], "atoms_still_piling_up_in_each_cycle": {"N": 0.01}}, "simulated_window_up_to_400_°C": {"rev-vdW-DF2": "none", "r²SCAN+rVV10": "none", "optB88-vdW": "none", "RPBE": "none", "agreement": "No functional has one.", "rev-vdW-DF2, if every adsorbate crowds every other": "none", "rev-vdW-DF2, if a metal atom can join or leave the film with one halogen, as at a kink": "none", "self-limited growth, without the window's other conditions": {"rev-vdW-DF2": "300 to 400 °C", "r²SCAN+rVV10": "350 to 400 °C", "optB88-vdW": "300 to 400 °C", "RPBE": "none"}}}